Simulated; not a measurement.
{"formula": "Sc2S3", "space_group": "Fddd", "property": "lattice thermal conductivity", "of": {"temperature_K": 600}, "method": {"name": "the phonons' Boltzmann equation with three-phonon, four-phonon and isotope scattering, and wave-like tunnelling between branches, on forces from r²SCAN", "program": "The DFT code, phono3py 4.13 and FourPhonon 1.3, with our own scripts for the force constants", "known_error": "In our test of r²SCAN near 300 K on 44 crystals that are bonded in three dimensions, it lay typically 13% above single crystals' measured values and 50% above polycrystals', and one in ten was off by a factor of 2."}, "notes": ["The conductivity is a mean over directions, for the perfect lattice as it is at 0 K, whether or not that survives to this temperature.", "The force constants were fitted to the forces in 70 randomly displaced supercells, with Born charges found by perturbation theory with r²SCAN.", "The strongest bonds set the cubic forces' share, which says little of a loosely held atom.", "The carriers' medians are weighted by the heat that each mode carries, and that of the free path needn't be the product of the other two. These medians follow whichever modes still carry the heat, so more scattering can raise them.", "Branches are counted from the lowest at each wavevector.", "The phonons' mesh has 300 wavevectors, and a listed mode's share of the heat is that of all its equivalent wavevectors together. The modes nearest Γ also stand for the longer waves that the mesh misses, so their shares, and those of the lowest frequencies, depend on the mesh.", "Tunnelling between branches is in the conductivity, and is left out of the shares of the heat and of the medians. Tunnelling isn't calculated again for any figure in grains, with one isotope or without four-phonon scattering.", "The grains' walls are taken to scatter every phonon.", "Wavevectors q are in the reciprocal axes of the conventional cell.", "The remaining notes are on the crystal's structure and ground state.", "The gap in r²SCAN is typically 20 to 30% too narrow, by our tests."], "structure": {"origin_choice": 2, "cell": {"a": 7.413, "b": 10.42, "c": 22.12}, "sites": [["Sc", "16g", 0.125, 0.125, 0.0414], ["Sc", "16g", 0.125, 0.125, 0.3774], ["S", "16e", 0.3653, 0.125, 0.125], ["S", "32h", 0.1166, 0.3702, 0.2056]], "relaxed_in": "r²SCAN", "starting_structure": "a calculated one from the Materials Project"}, "values": {"conductivity_W_per_m_K": 2.6, "conductivity_by_axis_W_per_m_K": {"a": 2.7, "b": 2.6, "c": 2.6}, "isotopically_pure_conductivity_W_per_m_K": 2.6, "conductivity_in_100_nm_grains_W_per_m_K": 2.0, "lattice_thermal_diffusivity_mm2_per_s": 1.4, "isochoric_heat_capacity_MJ_per_m3_K": 1.89, "heat_carriers": {"median_free_path_nm": 26, "median_speed_km_per_s": 3.3, "median_lifetime_ps": 5.8, "percent_of_heat_capacity_that_carries_half_the_heat": 0.65}, "frequency_below_which_heat_is_carried_cm-1": {"50%": 63, "90%": 153}, "percent_of_heat_by_frequency_cm-1": {"0 to 25": 12, "25 to 50": 26, "50 to 75": 29, "75 to 100": 14, "100 to 125": 5, "125 to 150": 4, "150 to 175": 3, "175 to 200": 2, "200 to 225": 0, "225 to 250": 1, "over 250": 4}, "percent_of_heat_by_branch": {"1": 32, "2": 20, "3": 21, "4": 5, "5": 6, "6": 2, "7 to 60": 14}, "modes_that_carry_the_most_heat": [{"branch": 1, "at": "q = (0, 1/5, 0)", "equivalent_wavevectors": 2, "frequency_cm-1": 22, "speed_km_per_s": 3.4, "lifetime_ps": 66, "percent_of_heat": 3.7}, {"branch": 2, "at": "q = (0, 1/5, 0)", "equivalent_wavevectors": 2, "frequency_cm-1": 24, "speed_km_per_s": 3.6, "lifetime_ps": 59, "percent_of_heat": 3.6}, {"branch": 1, "at": "q = (0, 0, 1/3)", "equivalent_wavevectors": 2, "frequency_cm-1": 18, "speed_km_per_s": 3.5, "lifetime_ps": 90, "percent_of_heat": 3.6}, {"branch": 1, "at": "q = (1/5, 0, 1/3)", "equivalent_wavevectors": 4, "frequency_cm-1": 37, "speed_km_per_s": 3.4, "lifetime_ps": 27, "percent_of_heat": 3.4}, {"branch": 1, "at": "q = (1/5, 0, 0)", "equivalent_wavevectors": 2, "frequency_cm-1": 33, "speed_km_per_s": 3.6, "lifetime_ps": 32, "percent_of_heat": 2.9}, {"branch": 3, "at": "q = (1/5, 0, 0)", "equivalent_wavevectors": 2, "frequency_cm-1": 52, "speed_km_per_s": 5.4, "lifetime_ps": 13, "percent_of_heat": 2.8}, {"branch": 3, "at": "q = (1/5, 1/5, 1/3)", "equivalent_wavevectors": 8, "frequency_cm-1": 73, "speed_km_per_s": 5.4, "lifetime_ps": 5.4, "percent_of_heat": 2.8}, {"branch": 3, "at": "q = (1/5, 1/5, 0)", "equivalent_wavevectors": 4, "frequency_cm-1": 66, "speed_km_per_s": 5.4, "lifetime_ps": 9.2, "percent_of_heat": 2.7}], "heat_capacity_weighted_anharmonic_linewidth_percent_of_frequency": 2.9, "cubic_forces_at_classical_thermal_displacements_percent_of_harmonic": 24, "four_phonon_percent_of_heat_carrying_phonons_scattering": 7, "tunnelling_percent_of_conductivity": 17}, "ground_state": {"method": "r²SCAN", "program": "dft", "energy_above_hull_meV_per_atom": 0, "magnetic_order": "none"}, "notes_on_the_results": {"notes": ["The conductivity would be 7% higher without four-phonon scattering, and 4% higher in the relaxation-time approximation.", "Our own correction for the longest sound waves, which phono3py's mesh samples poorly, gives 13% of the conductivity.", "A separate calculation of its harmonic spectrum, by frozen waves, found no imaginary mode at its own wavevectors."]}, "run_times": {"this_property": ["Drawing of randomly displaced supercells: 2 s on 4 vCPUs (AMD EPYC).", "r²SCAN single point, 74 runs: from 10 s (60 atoms, 6 k-points) to 1.7 min (100 atoms, 6 k-points) on 16 vCPUs, summing to 42 min.", "r²SCAN DFPT permittivity and Born charges with their ground state (20 atoms, 48 k-points, 256-point k-mesh for the field's response in a reduced basis): 6.8 min on 16 vCPUs (Intel Xeon).", "phono3py and FourPhonon, phonon Boltzmann transport with three-phonon scattering and randomly sampled four-phonon processes, after a fit of force constants to given forces (20 atoms, 300 three-phonon q-points): 3.6 min on 16 vCPUs (AMD EPYC).", "Together these used 14 vCPU-hours."]}}